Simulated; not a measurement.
{"formula": "Na2NiRhF8", "space_group": "Cmmm", "property": "altermagnetism and spin splitting", "method": {"name": "r²SCAN+U (U = 2.4 eV on Ni)", "program": "dft", "known_error": "Its classing of a given order agreed with a second analysis for all 137 antiferromagnets in our tests, so it is as sure as the calculated order and structure."}, "notes": ["These values belong to the calculated collinear order, which may well not be the real one, and another order would have others.", "The remaining notes are on the crystal's structure and ground state.", "r²SCAN+U can choose the wrong magnetic order, or give one to a crystal that really has none."], "caution": "The crystal's structure or ground state is in some doubt; see the notes after the results.", "structure": {"cell": {"a": 6.859, "b": 7.176, "c": 6.385}, "sites": [["Na", "4k", 0, 0, 0.2383], ["Ni", "2b", 0.5, 0, 0], ["Rh", "2c", 0.5, 0, 0.5], ["F", "4g", 0.225, 0, 0], ["F", "4h", 0.2242, 0, 0.5], ["F", "8n", 0, 0.3231, 0.2704]], "relaxed_in": "r²SCAN+U (U = 2.4 eV on Ni)", "starting_structure": "a calculated one from the Alexandria database"}, "values": {"is_altermagnet": false, "largest_spin_moment_within_a_sphere_μB": 1.72}, "ground_state": {"method": "r²SCAN+U", "program": "dft", "energy_above_hull_meV_per_atom": 66, "magnetic_order": "antiferromagnetic", "kind_of_order_is_decided_in_this_method": false}, "notes_on_the_results": {"notes": ["In the calculated order, spins are parallel out to 3.19 Å, and opposed in all of the Ni–Ni pairs at 4.96 Å and in all of the Rh–Rh pairs at 4.96 Å. The real crystal's pattern can be another.", "It isn't an altermagnet, since a translation takes one spin's atoms to the other's, which makes the two spins' bands the same at every k-point. None of the orders that were searched is one.", "The remaining notes are on the crystal's structure and ground state.", "The magnetic order is undecided, since the lowest states are too close to rank with confidence.", "The crystal has moments on Rh, which has no U, and in our tests on such compounds so narrow a gap in r²SCAN+U was typically a seventh of HSE06's.", "The ground state leaves out spin–orbit coupling, which is strong on Rh, and can change or remove the moments, and with them the order and any gap."]}}